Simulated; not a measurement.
{"formula": "Zr5As3S", "space_group": "P6_3/mcm", "property": "optical response and colour of a metal", "method": {"name": "r²SCAN", "program": "dft", "known_error": "In our tests on 21 metals, its reflectance near 633 nm missed the measured one by 4 percentage points in the median, but by 19 to 28 in copper, TiN and AuAl₂, and in an earlier test by 38 in VN."}, "notes": ["The spectrum is that of independent particles, without local fields or spin–orbit coupling. The free electrons' damping isn't calculated, but taken as 0.1 eV. The transitions between bands are smeared by 0.1 eV, and their lifetimes, which would smooth peaks and dips, are left out.", "A reflectance is a flat surface's at normal incidence, and the colour is that of its mirror reflection in daylight. They and ε are means over polarisations. The film is free-standing and has that mean ε, and the sunlight is AM1.5G. The sphere is far smaller than the wavelength, and a value for a range is a mean over photon energy. The dip is the lowest clear local minimum from 390 to 750 nm, and its place is only rough.", "The lowest plasmon is taken as the first energy at which ε₁ rises through zero with an ε₂ under 2, or under 5 if that zero is sharp. The strongest peak of energy loss can lie far higher. Over 8 eV ε₁ often grazes zero, so the plasmon can be many eV wide, and another zero could have counted. Its energy hasn't been tested against measurement."], "values": {"unscreened_plasma_energy_of_free_electrons_eV": 3.19, "least_unscreened_plasma_energy_over_polarisations_eV": 2.67, "polarisation_of_plasmon_and_onset": "along c", "lowest_plasmon_eV": 19.22, "interband_onset_eV": null, "reflectance_percent": {"450 nm": 43, "550 nm": 61, "633 nm": 63, "650 nm": 64}, "permittivity_at_633_nm": {"ε1": -8.2, "ε2": 23}, "dip_in_reflectance": {"wavelength_nm": 390, "reflectance_percent": 37}, "interband_ε2": {"0.5 eV": 64, "0.75 eV": 41, "1 eV": 30, "1.25 eV": 35, "1.5 eV": 39, "2 eV": 22, "3 eV": 9.6, "5 eV": 12}, "plasmonic_quality_−ε1/ε2_at_633_nm": 0.35, "colour_CIELAB": {"L*": 82, "a*": -4, "b*": 15, "C*": 16}, "sunlight_absorbed_by_an_opaque_piece_percent": 41, "daylight_through_a_10_nm_film_percent": 25, "width_of_hyperbolic_range_eV": 0.0, "absorption_of_a_small_sphere_in_water_um2_per_um3": {"400 to 700 nm": 19, "700 to 1350 nm": 4.0}, "mean_interband_ε2_from_800_to_2500_nm": 39}, "structure": {"cell": {"a": 8.048, "c": 5.948}, "sites": [["Zr", "4d", "1/3", "2/3", 0], ["Zr", "6g", 0.2597, 0, 0.25], ["As", "6g", 0.6049, 0, 0.25], ["S", "2b", 0, 0, 0]], "relaxed_in": "r²SCAN", "starting_structure": "a guess, made by putting other elements into another crystal's structure, and relaxing or resizing it with learned potentials"}, "ground_state": {"method": "r²SCAN", "program": "dft", "energy_above_hull_meV_per_atom": 98, "magnetic_order": "none"}, "notes_on_the_results": {"notes": ["The free electrons' plasma energy is 3.19 eV (2.7 across c and 4.0 along c). The plasmon is given for light polarised along c, where the crystal conducts best. That polarisation's ε₁ first rises through zero at 1.23 eV, but with an ε₂ of 19 that is too damped to count as a plasmon. The lowest zero that is sharp, or has little loss, is the plasmon at 19.22 eV.", "Up to 8 eV, the mean ε₂ of the transitions between bands has local peaks of 39 at 1.5 eV and 13 at 4.8 eV. For light polarised along c, the ε₂ of the transitions between bands is already over 1 at 0.3 eV, the lowest energy that is looked at, so no onset is given. A clear window, in which it stays under 1 just above the plasmon, is looked for only where the plasmon lies under 5 eV.", "At 633 nm, depending on the polarisation, it reflects 66% across c and 57% along c, a contrast of 9 points.", "Between 0.5 and 5 eV, a small sphere of it in water absorbs with its most prominent peak at 2.72 eV, where its cross-section for each volume is 30 μm² per μm³ and ε is −1.6 + 8.6i for the polarisation that absorbs most. By 5 eV that cross-section has risen further, to 36. The sphere's plasmon needs ε₁ near −3.5 and a small ε₂.", "From 5.00 eV to 5.74 eV, ε₁ is negative for one polarisation and positive for another, and that is the widest of several such stretches. But to count as hyperbolic it has to be larger in size than ε₂ in both, and no such range is 0.05 eV wide. Within that stretch it comes nearest at 5.12 eV, where ε is 2.2 + 12i across c and −3.2 + 15i along c."]}, "run_times": {"this_property": ["r²SCAN single point with independent-particle optics (18 atoms, 288 k-points, 260 bands, k·p interpolation between the k-points): 6.5 min on 4 vCPUs (Intel Xeon)."]}}